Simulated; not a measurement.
{"formula": "CaB2N2H10", "space_group": "C2", "property": "infrared spectrum", "method": {"name": "r²SCAN+rVV10, from the harmonic vibrations at Γ and the Born charges, with the response to a field in r²SCAN", "program": "dft", "known_error": "In our tests of r²SCAN on 200 measured infrared and Raman lines of 41 crystals, half of the frequencies were within 1.6% and nine in ten within 7%, soft ones worst, but no intensity was compared with a measurement."}, "notes": ["By symmetry, the optical modes are 21A + 21B, seen in both Raman and infrared spectra.", "Only a few kinds of bond are examined in naming a mode's motion, so it may also stretch others.", "The lines are at their harmonic, transverse frequencies. Stability away from Γ wasn't calculated. Intensities are areas, averaged over directions and for a mole of the formula as it's written. A relative one has the largest as 100. Brackets give the direction of the field that is absorbed. Only the main shares of the kinetic energy are given.", "Harmonic stretches of bonds to H lie several per cent above the real ones.", "The remaining notes are on the crystal's structure and ground state.", "The gap in r²SCAN+rVV10 is typically 20 to 30% too narrow, by our tests."], "caution": "Some of these results are doubtful; see the notes after them.", "values": {"infrared_active_lines": 42, "strongest_line_cm-1": 2374, "its_intensity_km_per_mol": 890, "total_intensity_km_per_mol": 5847, "highest_polar_longitudinal_frequency_cm-1": 3528, "lines": [{"frequency_cm-1": 139, "symmetry": "B (⊥ b)", "relative_intensity": 0, "raman_active": true, "kinetic_energy": "N 63%, H 26%", "motion": "shifts H₅BN groups"}, {"frequency_cm-1": 157, "symmetry": "B (⊥ b)", "relative_intensity": 18, "raman_active": true, "kinetic_energy": "Ca 35%, B 26%, N 21%"}, {"frequency_cm-1": 163, "symmetry": "A (∥ b)", "relative_intensity": 6, "raman_active": true, "kinetic_energy": "Ca 41%, N 35%, H 17%"}, {"frequency_cm-1": 176, "symmetry": "A (∥ b)", "relative_intensity": 0, "raman_active": true, "kinetic_energy": "N 51%, B 28%, H 20%", "motion": "shifts H₅BN groups"}, {"frequency_cm-1": 223, "symmetry": "B (⊥ b)", "relative_intensity": 4, "raman_active": true, "kinetic_energy": "B 54%, H 38%"}, {"frequency_cm-1": 248, "symmetry": "A (∥ b)", "relative_intensity": 25, "raman_active": true, "kinetic_energy": "B 41%, H 40%", "motion": "turns H₅BN groups"}, {"frequency_cm-1": 268, "symmetry": "B (⊥ b)", "relative_intensity": 14, "raman_active": true, "kinetic_energy": "B 38%, Ca 31%, H 23%"}, {"frequency_cm-1": 272, "symmetry": "A (∥ b)", "relative_intensity": 2, "raman_active": true, "kinetic_energy": "B 68%, H 24%", "motion": "shifts H₅BN groups"}, {"frequency_cm-1": 293, "symmetry": "A (∥ b)", "relative_intensity": 0, "raman_active": true, "kinetic_energy": "N 73%, H 25%", "motion": "turns H₅BN groups"}, {"frequency_cm-1": 341, "symmetry": "B (⊥ b)", "relative_intensity": 6, "raman_active": true, "kinetic_energy": "N 47%, Ca 36%, H 16%"}, {"frequency_cm-1": 434, "symmetry": "A (∥ b)", "relative_intensity": 13, "raman_active": true, "kinetic_energy": "H 90%", "motion": "turns H₅BN groups"}, {"frequency_cm-1": 461, "symmetry": "B (⊥ b)", "relative_intensity": 4, "raman_active": true, "kinetic_energy": "H 86%", "motion": "turns H₅BN groups"}, {"frequency_cm-1": 492, "symmetry": "A (∥ b)", "relative_intensity": 3, "raman_active": true, "kinetic_energy": "H 85%", "motion": "bends H₅BN groups"}, {"frequency_cm-1": 493, "symmetry": "B (⊥ b)", "relative_intensity": 1, "raman_active": true, "kinetic_energy": "H 87%", "motion": "bends H₅BN groups"}, {"frequency_cm-1": 826, "symmetry": "B (⊥ b)", "relative_intensity": 53, "raman_active": true, "kinetic_energy": "H 90%", "motion": "bends H₅BN groups"}, {"frequency_cm-1": 854, "symmetry": "A (∥ b)", "relative_intensity": 2, "raman_active": true, "kinetic_energy": "H 96%", "motion": "bends H₅BN groups"}, {"frequency_cm-1": 873, "symmetry": "B (⊥ b)", "relative_intensity": 6, "raman_active": true, "kinetic_energy": "H 86%", "motion": "bends H₅BN groups"}, {"frequency_cm-1": 892, "symmetry": "A (∥ b)", "relative_intensity": 3, "raman_active": true, "kinetic_energy": "H 66%, N 21%", "motion": "bends H₅BN groups"}, {"frequency_cm-1": 944, "symmetry": "B (⊥ b)", "relative_intensity": 10, "raman_active": true, "kinetic_energy": "B 39%, H 31%, N 30%", "motion": "stretches B–N"}, {"frequency_cm-1": 944, "symmetry": "A (∥ b)", "relative_intensity": 0, "raman_active": true, "kinetic_energy": "H 46%, B 31%, N 22%"}, {"frequency_cm-1": 1018, "symmetry": "B (⊥ b)", "relative_intensity": 27, "raman_active": true, "kinetic_energy": "H 71%, B 17%", "motion": "bends H₅BN groups"}, {"frequency_cm-1": 1050, "symmetry": "A (∥ b)", "relative_intensity": 4, "raman_active": true, "kinetic_energy": "H 72%, B 16%", "motion": "bends H₅BN groups"}, {"frequency_cm-1": 1144, "symmetry": "B (⊥ b)", "relative_intensity": 0, "raman_active": true, "kinetic_energy": "H 76%, B 16%", "motion": "bends H₅BN groups"}, {"frequency_cm-1": 1146, "symmetry": "A (∥ b)", "relative_intensity": 10, "raman_active": true, "kinetic_energy": "H 78%", "motion": "bends H₅BN groups"}, {"frequency_cm-1": 1162, "symmetry": "A (∥ b)", "relative_intensity": 2, "raman_active": true, "kinetic_energy": "H 87%", "motion": "bends H₅BN groups"}, {"frequency_cm-1": 1163, "symmetry": "B (⊥ b)", "relative_intensity": 17, "raman_active": true, "kinetic_energy": "H 87%", "motion": "bends H₅BN groups"}, {"frequency_cm-1": 1263, "symmetry": "B (⊥ b)", "relative_intensity": 52, "raman_active": true, "kinetic_energy": "H 88%", "motion": "bends H₅BN groups"}, {"frequency_cm-1": 1265, "symmetry": "A (∥ b)", "relative_intensity": 0, "raman_active": true, "kinetic_energy": "H 88%", "motion": "bends H₅BN groups"}, {"frequency_cm-1": 1311, "symmetry": "B (⊥ b)", "relative_intensity": 1, "raman_active": true, "kinetic_energy": "H 97%", "motion": "bends H₅BN groups"}, {"frequency_cm-1": 1313, "symmetry": "A (∥ b)", "relative_intensity": 15, "raman_active": true, "kinetic_energy": "H 97%", "motion": "bends H₅BN groups"}, {"frequency_cm-1": 1595, "symmetry": "A (∥ b)", "relative_intensity": 3, "raman_active": true, "kinetic_energy": "H 92%", "motion": "bends H₅BN groups"}, {"frequency_cm-1": 1596, "symmetry": "B (⊥ b)", "relative_intensity": 18, "raman_active": true, "kinetic_energy": "H 93%", "motion": "bends H₅BN groups"}, {"frequency_cm-1": 2220, "symmetry": "B (⊥ b)", "relative_intensity": 99, "raman_active": true, "kinetic_energy": "H 93%", "motion": "stretches B–H"}, {"frequency_cm-1": 2228, "symmetry": "A (∥ b)", "relative_intensity": 2, "raman_active": true, "kinetic_energy": "H 94%", "motion": "stretches B–H"}, {"frequency_cm-1": 2269, "symmetry": "B (⊥ b)", "relative_intensity": 77, "raman_active": true, "kinetic_energy": "H 94%", "motion": "stretches B–H"}, {"frequency_cm-1": 2273, "symmetry": "A (∥ b)", "relative_intensity": 35, "raman_active": true, "kinetic_energy": "H 94%", "motion": "stretches B–H"}, {"frequency_cm-1": 2374, "symmetry": "A (∥ b)", "relative_intensity": 100, "raman_active": true, "kinetic_energy": "H 93%", "motion": "stretches B–H"}, {"frequency_cm-1": 2375, "symmetry": "B (⊥ b)", "relative_intensity": 10, "raman_active": true, "kinetic_energy": "H 93%", "motion": "stretches B–H"}, {"frequency_cm-1": 3458, "symmetry": "A (∥ b)", "relative_intensity": 0, "raman_active": true, "kinetic_energy": "H 96%", "motion": "stretches N–H symmetrically"}, {"frequency_cm-1": 3462, "symmetry": "B (⊥ b)", "relative_intensity": 5, "raman_active": true, "kinetic_energy": "H 96%", "motion": "stretches N–H symmetrically"}, {"frequency_cm-1": 3526, "symmetry": "A (∥ b)", "relative_intensity": 5, "raman_active": true, "kinetic_energy": "H 92%", "motion": "stretches N–H antisymmetrically"}, {"frequency_cm-1": 3527, "symmetry": "B (⊥ b)", "relative_intensity": 5, "raman_active": true, "kinetic_energy": "H 92%", "motion": "stretches N–H antisymmetrically"}]}, "structure": {"cell": {"a": 9.037, "b": 4.201, "c": 6.316, "beta": 93.45}, "sites": [["Ca", "2a", 0, 0, 0], ["B", "4c", 0.1713, 0.5087, 0.2168], ["N", "4c", 0.1679, 0.098, 0.7147], ["H", "4c", 0.0746, 0.6628, 0.3026], ["H", "4c", 0.1356, -0.0133, 0.5767], ["H", "4c", 0.1515, 0.2281, 0.2593], ["H", "4c", 0.1474, 0.5388, 0.0211], ["H", "4c", 0.1569, 0.3338, 0.6812]], "relaxed_in": "r²SCAN+rVV10", "starting_structure": "a calculated one from the Materials Project"}, "ground_state": {"method": "r²SCAN+rVV10", "program": "dft", "energy_above_hull_meV_per_atom": 37, "magnetic_order": "none"}, "notes_on_the_results": {"notes": ["The second strongest line, at 2220 cm⁻¹, is 99% as strong as the strongest, so a small error could make them change places.", "The Born charges, as means over directions and each element's atoms, are 2.20 for Ca, 0.72 for B, −1.07 for N and −0.15 for H. A line's dipole needn't follow from the mean Born charges, since their principal values run from 0.48 to 1.07 for B, from −1.61 to −0.68 for N and from −0.73 to 0.39 for H."]}, "run_times": {"this_property": ["r²SCAN+rVV10 finite-difference Γ-point phonons with their ground state (15 atoms, 72 k-points): 67 s on 16 vCPUs (AMD EPYC).", "r²SCAN DFPT permittivity and Born charges with their ground state (15 atoms, 72 k-points, further k-points of its own for the field's response): 8 s on 16 vCPUs (AMD EPYC).", "Together these used 20 vCPU-minutes."]}}